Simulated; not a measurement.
{"material": "amorphous Ga₈₉Al₁₁ oxide", "family": "amorphous oxide semiconductors", "design": {"base": "Ga", "second": "Al", "second_percent": 11, "third": null, "third_percent": 0, "fourth": null, "fourth_percent": 0}, "nominal_atomic_percent": {"Al": 4.4, "Ga": 35.6, "O": 60.0}, "method": "The learned potential PET-MAD-S 1.6 cooled 6 melts of about 100 atoms (starting temperature 2800 to 3100 K) at 62 to 68 K/ps, with its pressure corrected to DFT's, to 45% of their starting temperature, and then to 300 K in a few ps. r²SCAN+rVV10 then relaxed each glass's atoms and volume at 0 K. Springs kept the hot anions from pairing. So fast a quench leaves more disorder than a real glass has, and the composition may really crystallise or unmix. VASP then calculated the cells in r²SCAN+rVV10 at one k-point, without spin. A cell counts as relaxed if no force is over 0.15 eV/Å. A learned potential proposes how the ions follow a strain or a field, and directions in which it slides are pinned. That can leave one cell's modulus a fifth too high. The moduli are Voigt's averages, an upper bound. Neighbours are counted within 1.32 times the cation's usual distance to its three nearest anions, and their means are over the cations. The mean bond length averages each kind of bond's median. The formation energy is from the elements' crystals and molecules, whose runs had their own cutoff and k-meshes, with no correction. The electrons' responses are plain r²SCAN's. The spectrum is of independent electrons on a finer mesh, with the empty bands raised by HSE06's shift. Tauc's line is fitted where α is 30,000 to 200,000 per cm, and no gap is given where it ends well below the cells' lowest transitions. The index is at 633 nm, from ε∞ in a finite field, with that spectrum's dispersion.", "check_against_measurements": {"summary": "Against measurements on dense films and bulk glasses of oxides and oxynitrides, this method's mean error, and its root-mean-square error in a change, were: density 1% low and 5% (45 cases); Young's modulus 18% low and 21% (29 cases); index 1% high and 3% (34 cases); dielectric constant κ 3% low and 37% (76 cases); Tauc gap 13% low and 23% (31 cases, and 1 with no value). Over amorphous materials of all sorts, they were 1% high and 2% for 50 bond lengths, and 1% high and 13% for 53 coordination numbers. No formation energy or thermal conductivity was compared.", "properties": {"density": {"bar": "met", "least_change_taken_as_resolved": "12%"}, "Young's modulus": {"bar": "missed, with an error in a change of 21% (23% among films), against a bar of 11% and 64% for predicting no change", "least_change_taken_as_resolved": "26%"}, "refractive index": {"bar": "missed, with an error in a change of 4.1% among films, against a bar of 3.5% and 19% for predicting no change", "least_change_taken_as_resolved": "7%"}, "dielectric constant κ": {"bar": "missed, with an error in a change of 37% (45% among films), against a bar of 15% and 90% for predicting no change", "least_change_taken_as_resolved": "57%"}, "mean bond length": {"bar": "missed, with an error in a change of 2.7% among films, against a bar of 2% and 22% for predicting no change", "least_change_taken_as_resolved": "4%"}, "mean coordination number": {"bar": "missed, with an error in a change of 13% (15% among films), against a bar of 10% and 69% for predicting no change", "least_change_taken_as_resolved": "17%"}}}, "density_g_per_cm3": {"mean": 5.018, "standard_error": 0.03, "cells": 6}, "youngs_modulus_gpa": {"mean": 116.807, "standard_error": 4.069, "cells": 6}, "refractive_index": {"mean": 1.865, "standard_error": 0.006, "cells": 4}, "static_dielectric_constant": {"mean": 11.713, "standard_error": 0.469, "cells": 4}, "mean_coordination": {"mean": 4.558, "standard_error": 0.008, "cells": 6}, "mean_bond_length_angstrom": {"mean": 1.883, "standard_error": 0.002, "cells": 6}, "formation_energy_ev_per_atom": {"mean": -2.133, "standard_error": 0.006, "cells": 6}, "reuss_lower_bound_on_youngs_modulus_gpa": 106.743, "neighbours": {"Al": {"O": {"number": 4.385, "median_distance_angstrom": 1.79}}, "Ga": {"O": {"number": 4.579, "median_distance_angstrom": 1.894}}, "O": {"Al": {"number": 0.317, "median_distance_angstrom": 1.79}, "Ga": {"number": 2.722, "median_distance_angstrom": 1.894}}}, "notes_on_the_results": {"remarks": ["HSE06's highest filled and lowest empty levels at Γ, which may be a defect's, lie 3.67, 3.08, 3.40, 3.31 eV apart in the cells. It puts the six levels on each side of the gap 1.25 eV further apart, on average, than r²SCAN does.", "No Tauc gap is given, since the fitted line ends below the cells' lowest transitions.", "The cells' own indices are 1.850, 1.860, 1.876, 1.873, and those cells' mean density is 5.013 g/cm³."]}, "run_times": ["melt and quench on the learned potential PET-MAD-S 1.6 (with VASP's single points, to correct its pressure), 6 runs (100 atoms): 1,587 to 5,128 s each on 16 vCPUs (AMD EPYC, Intel Xeon).", "r²SCAN+rVV10 relaxation in VASP, 6 runs (100 atoms): 608 to 2,477 s each on 16 vCPUs (AMD EPYC, Intel Xeon).", "r²SCAN response to a field in VASP, 4 runs (100 atoms): 1,869 to 3,879 s each on 16 vCPUs (AMD EPYC, Intel Xeon).", "r²SCAN+rVV10 force constants in VASP, 4 runs (100 atoms): 1,196 to 1,874 s each on 16 vCPUs (AMD EPYC, Intel Xeon).", "r²SCAN+rVV10 elastic constants in VASP, 6 runs (100 atoms): 1,347 to 2,829 s each on 16 vCPUs (AMD EPYC, Intel Xeon).", "HSE06 levels in VASP, 4 runs (100 atoms): 310 to 574 s each on 16 vCPUs (AMD EPYC, Intel Xeon).", "r²SCAN optical spectrum in VASP, 4 runs (100 atoms): 1,538 to 4,141 s each on 16 vCPUs (AMD EPYC, Intel Xeon)."]}